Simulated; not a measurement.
{"film": "amorphous ZnSnO₃", "guest": "Ni", "charge": "+2", "method": "Plane-wave PAW DFT in our DFT code, at Γ, in fixed periodic cells with one added atom of the guest. Many starts were proposed by a learned potential, and r²SCAN found every structure here, with a cutoff of 330 eV, coarse grids and a held total spin. Energies are single points at those structures, with a free spin and the program's search for lower electronic states, in r²SCAN, r²SCAN+rVV10 and PBEsol at 570 eV, and in HSE06 and DD-PBE0 at 510 eV. (The cutoffs are smooth, and the program's warnings quote their upper ends, 10% higher.) Another method may prefer another site, spin or path than r²SCAN's. DD-PBE0 is PBE0 with 1/ε∞ of exact exchange, here 0.24. A full shell with a wide gap was tested for a magnetic state only in r²SCAN. There is no spin–orbit coupling, and no thermal or zero-point term. A cell's highest filled and lowest empty Kohn–Sham levels are given where they lie at the guest, shifted for its images, which can put them outside the gap.", "cells": "The film is modelled by 6 periodic cells, with no surface, which were chosen from 8 for a low energy and a wide gap. First the learned potential PET-MAD-S 1.6 quenched them from the melt at a median rate of about 60 K/ps, with springs to keep hot anions from pairing. r²SCAN, in an earlier build of our DFT code, then aged each by keeping whichever of over 100 local disturbances lowered it, and r²SCAN+rVV10 relaxed it to zero stress. This record uses 2 of them.", "check_against_measurements": "This film and charge haven't been checked. In the method's main check, which it missed, singly charged ions' barriers in SiO₂ and As₂Se₃ were about a quarter too low. Six looser comparisons were from 56% too low to 31% too high, and four disputed or doubtful measurements were missed by factors of 2 to 9.", "known_errors": "Cells' barriers scatter by a median 21% of their mean. A missed chain leaves a barrier too high, and a missed site too low. Searched twice as hard from another seed, 11 barriers under 2.8 eV moved by a mean of 7% (37% at worst). Higher ones are usually too high: 11 moved by a mean of 12% (39% at worst), mostly downwards. The RPA, at r²SCAN's structures, differed from 113 full shells' barriers by a mean of 4%, and VASP's r²SCAN from 14 barriers by 1%. In cells four times as large, 9 barriers at charge +1 moved by a mean of 1.4%, and 3 other saddles weren't found again. Real films have rarer and deeper traps, and other defects, than a few small cells do.", "film_alone": {"atoms_in_a_cell": {"O": 63, "Sn": 21, "Zn": 21}, "density_g_per_cm3": 6.42, "r²SCAN_permittivity_at_Γ_as_a_median_of_three_cells": {"static": 15.03, "optical": 4.12}, "gap_at_Γ_eV": {"r²SCAN": 1.27, "r²SCAN+rVV10": 1.23, "PBEsol": 0.72, "HSE06": 2.41, "DD-PBE0": 3.04}}, "definitions": "A cell's barrier is the highest top on the lowest chain of hops found that takes the guest from its lowest site to a site at least 10 Å away, and counts from the lowest site. The search, in r²SCAN, pulled the guest from the low sites in many directions, ran elastic bands between some of them, converged the saddles that mattered, and relaxed to both sides of each. The other methods were run only at the first site and r²SCAN's one or two highest tops, so they can miss their own highest. It's that atom's own barrier, with no field and no other defect. The charge is the whole cell's, and the barrier has no correction for its images. The film's strain energy is that of its atoms as they stand, with the guest taken away, over the untouched film. Its lasting change compares the last site with the first, each emptied and relaxed. Two of the film's atoms count as bonded up to 0.33 Å over their covalent radii's sum, unless both are Si, Ge, B or P and they share two or more N, O or C neighbours. A bond is listed as broken or made only if their distance also changes by over 0.5 Å, and a metal's contacts with metals, Si or Ge aren't listed.", "methods_spread_percent_of_r²SCAN's": 17, "methods_agree_on_the_cells'_order": true, "rates": {"about": "log₁₀ of the rate a second of such a move, from each method's mean barrier, with an assumed prefactor of 10¹³ a second, no field, and the film and the charge unchanged. An error of 0.2 eV is 1.5 powers of ten at 400 °C.", "100 °C": {"r²SCAN": -12.9, "r²SCAN+rVV10": -13.2, "PBEsol": -10.1, "HSE06": -14.6, "DD-PBE0": -14.4, "r²SCAN's_slowest_and_fastest_cells": [-17.0, -9.0]}, "400 °C": {"r²SCAN": -1.4, "r²SCAN+rVV10": -1.5, "PBEsol": 0.2, "HSE06": -2.3, "DD-PBE0": -2.2, "r²SCAN's_slowest_and_fastest_cells": [-3.6, 0.8]}}, "by_cell": {"cell 1": {"search": "10 paths that a learned potential proposed, 206 pulls and 14 bands met 129 sites and 46 converged saddles, in 8,339 force calls, of which the last 3,703 gained little or nothing.", "r²SCAN": {"lowest_site": {"film's_bonds_changed": "none", "neighbours_Å": "O 2.00, O 2.05, O 2.06, O 2.10, O 2.11, O 2.15", "guest's_Bader_charge_e": 1.27, "cell's_moment_μB": 2.0, "guest's_Hirshfeld_moment_μB": 1.64, "film's_strain_energy_eV": 2.09, "atoms_within_3.6_Å_of_the_guest_xyz": "O -1.56 0.31 1.21; O 1.16 -1.01 -1.35; O 1.69 0.87 0.77; O -0.24 -1.91 0.86; O -1.52 -0.70 -1.28; O -0.50 1.82 -1.02; Sn -2.31 -1.62 0.35; Sn -1.73 2.28 0.64; Sn 2.85 0.03 -0.78; Sn 1.23 -2.86 -0.08; O 2.64 -1.51 0.76; Sn -0.23 -1.47 -2.78; Sn -2.30 1.00 -2.19; O 0.58 -0.42 3.32; Sn 2.37 0.02 2.58; O 2.36 1.48 -2.19; O -0.78 0.42 -3.45; O -0.09 3.28 1.46"}, "highest_top": {"distance_from_the_lowest_site_Å": 7.8, "film's_bonds_changed_since_then": {"broken": {"Zn–O": 2}, "made": {"Zn–O": 3}}, "neighbours_Å": "O 1.90, O 1.94, O 1.96, O 2.21, Zn 2.34, Zn 2.64", "guest's_Bader_charge_e": 1.17, "cell's_moment_μB": 2.0, "guest's_Hirshfeld_moment_μB": 1.6, "film's_strain_energy_eV": 3.03, "atoms_within_3.6_Å_of_the_guest_xyz": "O -1.80 -0.09 -0.58; O 1.84 -0.46 0.40; O 0.57 0.96 -1.61; O 0.17 1.46 1.65; Zn 0.35 -0.52 2.25; Zn -0.97 0.05 -2.45; Zn -0.15 2.63 0.06; Zn 2.21 -0.27 -1.59; O 0.82 -2.93 -0.10; O -0.98 -2.10 2.00; Zn -2.61 -1.98 -1.14; O 1.70 3.09 -0.31; O 1.51 -1.71 -2.71; O -2.61 1.97 1.42; Sn 2.51 -2.37 0.97"}, "hops": [{"top_eV": 2.22, "neighbours_at_the_top_Å": "O 1.79, O 1.90, O 1.97, O 2.27", "next_site_eV": 0.93, "neighbours_there_Å": "O 1.89, O 1.96, O 1.99, O 2.02, O 2.34, Zn 2.44", "guest_moves_Å": 4.8, "film's_largest_move_Å": 1.1, "lesser_sites_passed": 4}, {"top_eV": 1.98, "neighbours_at_the_top_Å": "O 1.87, O 2.00, O 2.02, O 2.13, Zn 2.51", "next_site_eV": 0.47, "neighbours_there_Å": "O 1.92, O 2.05, O 2.05, O 2.17, O 2.18", "guest_moves_Å": 2.5, "film's_largest_move_Å": 2.8, "lesser_sites_passed": 5}, {"top_eV": 2.01, "neighbours_at_the_top_Å": "O 1.82, O 1.90, O 2.03, O 2.27, Zn 2.45, O 2.49, Zn 2.66", "next_site_eV": 0.66, "neighbours_there_Å": "O 1.95, O 1.98, O 2.03, O 2.05, O 2.07", "guest_moves_Å": 5.3, "film's_largest_move_Å": 2.9, "lesser_sites_passed": 10}, {"top_eV": 1.77, "neighbours_at_the_top_Å": "O 1.77, O 1.80, O 1.94", "next_site_eV": 0.9, "neighbours_there_Å": "O 1.87, O 1.92, O 2.04, O 2.10, O 2.25, Zn 2.67", "guest_moves_Å": 2.2, "film's_largest_move_Å": 1.3, "lesser_sites_passed": 3}, {"top_eV": 2.22, "neighbours_at_the_top_Å": "O 1.90, O 1.94, O 1.96, O 2.21, Zn 2.34, Zn 2.64", "next_site_eV": 0.92, "neighbours_there_Å": "O 1.92, O 1.99, O 2.00, O 2.01", "guest_moves_Å": 3.1, "film's_largest_move_Å": 2.2, "lesser_sites_passed": 8}, {"top_eV": 2.12, "neighbours_at_the_top_Å": "O 1.79, O 1.88, O 1.98", "next_site_eV": 1.68, "neighbours_there_Å": "O 1.84, O 1.99, O 2.01, O 2.03", "guest_moves_Å": 4.5, "film's_largest_move_Å": 1.5, "lesser_sites_passed": 7}], "film's_bonds_changed_at_the_end": {"broken": {"Zn–O": 1}, "made": {"Zn–O": 1, "Sn–O": 1}}, "lasting_change_in_the_film_eV": 0.8}}, "cell 2": {"search": "5 paths that a learned potential proposed, 202 pulls and 9 bands met 120 sites and 25 converged saddles, in 8,144 force calls, of which the last 3,758 gained little or nothing.", "r²SCAN": {"first_site": {"film's_bonds_changed": {"broken": {"Sn–O": 3, "Zn–O": 2}, "made": {"Sn–O": 3, "Zn–O": 1}}, "neighbours_Å": "O 1.91, O 1.99, O 2.05, O 2.06, O 2.33", "guest's_Bader_charge_e": 1.28, "cell's_moment_μB": 2.0, "guest's_Hirshfeld_moment_μB": 1.66, "film's_strain_energy_eV": 3.15, "atoms_within_3.6_Å_of_the_guest_xyz": "O 0.75 -1.72 -0.34; O -1.00 -0.06 1.71; O 1.52 0.70 1.18; O -1.86 -0.63 -0.62; O 1.49 1.11 -1.41; O -0.06 2.60 0.93; Sn 0.14 1.33 2.59; Zn 2.74 -0.73 0.96; Sn -2.57 -1.16 1.25; Sn 1.97 2.45 0.23; Zn -2.91 1.03 -0.67; Zn 0.48 -2.28 -2.18; Zn 0.21 2.34 -2.30; O -1.73 2.50 -1.73"}, "highest_top": {"distance_from_the_lowest_site_Å": 8.5, "film's_bonds_changed_since_then": {"broken": {"Sn–O": 3, "Zn–O": 3}, "made": {"Sn–O": 3, "Zn–O": 3}}, "neighbours_Å": "O 1.86, O 1.89, O 2.11, O 2.39, Zn 2.50", "guest's_Bader_charge_e": 1.18, "cell's_moment_μB": 2.0, "guest's_Hirshfeld_moment_μB": 1.61, "film's_strain_energy_eV": 2.53, "atoms_within_3.6_Å_of_the_guest_xyz": "O -1.84 0.28 -0.06; O 1.52 1.08 0.34; O 1.55 -1.25 -0.71; O -0.24 -0.33 2.36; Zn 0.69 -1.98 1.38; Zn 1.07 2.07 -1.24; Zn -1.82 -1.80 -0.86; Zn -1.70 1.15 1.76; O -0.26 1.32 -2.47; O -0.55 -2.84 0.16; Zn 0.05 -0.43 -3.20; Sn 3.23 -0.08 -0.32; O -1.36 -1.65 -2.70; O -1.06 2.95 1.50"}, "hops": [{"top_eV": 1.59, "neighbours_at_the_top_Å": "O 1.88, O 1.98, O 2.03, O 2.04", "next_site_eV": 0.69, "neighbours_there_Å": "O 1.98, O 1.98, O 1.99, O 2.04, O 2.10", "guest_moves_Å": 3.9, "film's_largest_move_Å": 1.6, "lesser_sites_passed": 4}, {"top_eV": 1.24, "neighbours_at_the_top_Å": "O 1.80, O 1.86, O 2.02", "next_site_eV": 0.11, "neighbours_there_Å": "O 1.95, O 1.98, O 2.03, O 2.14, O 2.26", "guest_moves_Å": 2.1, "film's_largest_move_Å": 2.0, "lesser_sites_passed": 2}, {"top_eV": 1.59, "neighbours_at_the_top_Å": "O 2.04, O 2.05, O 2.05, O 2.12, O 2.13, Zn 2.57", "next_site_eV": 0.73, "neighbours_there_Å": "O 1.93, O 1.96, O 1.98, O 2.05", "guest_moves_Å": 3.5, "film's_largest_move_Å": 2.9, "lesser_sites_passed": 9}, {"top_eV": 1.6, "neighbours_at_the_top_Å": "O 1.88, O 1.90, O 2.00, O 2.41", "next_site_eV": 0.66, "neighbours_there_Å": "O 1.88, O 1.99, O 2.02, O 2.05, O 2.11", "guest_moves_Å": 2.5, "film's_largest_move_Å": 1.3, "lesser_sites_passed": 1}, {"top_eV": 1.63, "neighbours_at_the_top_Å": "O 1.86, O 1.89, O 2.11, O 2.39, Zn 2.50", "next_site_eV": 0.63, "neighbours_there_Å": "O 1.96, O 2.05, O 2.06, O 2.06, O 2.10", "guest_moves_Å": 4.2, "film's_largest_move_Å": 2.4, "lesser_sites_passed": 4}, {"top_eV": 1.22, "neighbours_at_the_top_Å": "O 1.90, O 1.91, O 1.91", "next_site_eV": 0.85, "neighbours_there_Å": "O 1.93, O 1.95, O 1.98, O 2.06, O 2.45, Zn 2.54", "guest_moves_Å": 1.5, "film's_largest_move_Å": 1.4, "lesser_sites_passed": 1}], "film's_bonds_changed_at_the_end": {"broken": {"Sn–O": 4, "Zn–O": 3}, "made": {"Zn–O": 3, "Sn–O": 2}}, "lasting_change_in_the_film_eV": -0.75}}}, "doubts": ["Some of these results are doubtful; see the notes after them."], "notes_on_the_results": {"doubts": ["In cell 1 the guest leaves the film damaged, so a lower way probably exists, which may be a collective one."]}, "run_times": ["further relaxations at one charge, in r²SCAN at the searches' cutoff, in our DFT code, 2 runs (106 atoms): 117 to 121 s each on one H100.", "a stretch of the search for hops, in r²SCAN at the searches' cutoff, in our DFT code, 4 runs (106 atoms): 893 to 1,147 s each on one H100.", "searches for saddles and their ends with a learned potential, and not DFT, 4 runs (106 atoms): 547 to 646 s each on one shared H100.", "saddles from proposed paths, in r²SCAN at the searches' cutoff, in our DFT code, 2 runs (106 atoms): 253 to 550 s each on one H100.", "bands that could complete a lower chain, in r²SCAN at the searches' cutoff, in our DFT code (106 atoms): 46 s on one H100.", "single points in r²SCAN, with the search for lower states, in our DFT code, 8 runs (105 to 106 atoms): 44 to 1,022 s each on 8 vCPUs (AMD EPYC 9755).", "single points in r²SCAN, then r²SCAN+rVV10, then PBEsol, with the search for lower states, in our DFT code, 6 runs (106 atoms): 230 to 431 s each on 8 vCPUs (AMD EPYC 9755).", "single points in HSE06, then DD-PBE0, with the search for lower states, in our DFT code, 6 runs (106 atoms): 31 to 42 s each on one H100.", "relaxations of the film with the guest taken out, in r²SCAN at the searches' cutoff, in our DFT code, 2 runs (105 atoms): 433 to 496 s each on 4 vCPUs (AMD EPYC 9755)."]}